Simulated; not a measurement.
{"material": "WIr on Ge(110)", "family": "metallic compounds on silicon and germanium", "design": {"semiconductor": "Ge", "face": "(110)", "contact": "WIr"}, "name": "WIr on Ge(110)", "semiconductor": "Ge", "semiconductor_face": "(110)", "contact": "WIr", "contact_structure": "relaxed from COD 1523681", "contact_space_group": "Pmma", "spin": "none, so any magnetic order is left out", "terminating_element": null, "segregated_element": null, "method": "Periodic cells of alternating semiconductor and contact, each with two interfaces and its own orientation of the contact, which takes the strain. The learned potential PET-MAD chose each cell's endings and arrangement. Our DFT code then relaxed all but the semiconductor's middle in r²SCAN (PAW, 480 eV). A barrier joins r²SCAN's Fermi level to the bulk's HSE06 band edges through the electrostatic potential in that middle, with spin–orbit coupling in the valence edge. It and the interface energy are means of the cell's two interfaces. The interface energy is against the bulk semiconductor and the strained contact, whose strain energy is the learned potential's, at the chemical potentials given, which are in the middle of any range that is left free, and against the pure element for any added atoms. That with no reservoir has each cell at the potentials that favour it least, of those that the two crystals allow. A relaxation has settled once its forces are under 0.12 eV/Å and the next step promises under 0.03 eV, or once they are under 0.35 eV/Å and two steps have gained under 0.03 eV.", "check_against_measurements": {"summary": "This method failed its comparison with measurements on such contacts. Against published barriers of 12 compound contacts on Si and Ge, half of them sputtered nitrides and most with one reading, it was 0.30 eV off (root mean square). The difference between two contacts was 0.36 eV off, which is worse than the 0.26 eV of predicting none, and had the right sign in only 7 of 18 pairs that differ by 0.2 eV or more. Three of the nitrides, including the worst miss, had an amorphous layer at the interface, which the calculation lacks, but it fails without them too. SiGe and interface energies are unchecked. So these values are this method's, and aren't known to be a real contact's.", "properties": {}}, "known_limit": "In the comparison with measurements, six of the seven contacts on Ge whose electron barriers were calculated under 0.35 eV measure 0.49 to 0.60 eV. So a low calculated electron barrier on Ge, or a high one for holes, is probably not a real contact's.", "notes": ["every interface is clean and at 0 K; the search lets the outer 3 to 4 Å of each crystal mix, which for a reactive metal can take up most or all of the contact, as that may be only 11 Å thick", "the search is short and can miss the lowest arrangement, and the barriers have no image lowering or band bending", "the k-mesh is shifted to leave out the zone's centre, so states at a band's very edge aren't sampled; a negative barrier means that the Fermi level lies in the band, and its size is rough", "VASP supplied the band edges' small steps from the k-mesh to the true extrema, and the spin–orbit shift"], "caution": "Some of these results are doubtful; see the notes after them.", "electron_barrier_eV": 0.53, "hole_barrier_eV": 0.12, "hse06_band_gap_eV": 0.65, "interface_energy_J_per_m2": 0.92, "interface_energy_with_no_reservoir_J_per_m2": 1.22, "values_are": "means over the cells", "cells_without_a_result": 0, "barrier_standard_error_eV": 0.1, "barrier_standard_error_is": "from the 0.14 eV by which such a contact's cells usually scatter", "chemical_potentials_against_the_elements_eV": {"Ge": 0.0, "W": -0.3, "Ir": -0.3}, "cells": [{"contact_face": "(101)", "contact_strains_percent": [3.7, -3.4], "area_angstrom2": 91.1, "formula": "Ge104Ir50W40", "electron_barrier_eV": 0.45, "hole_barrier_eV": 0.2, "interface_energy_J_per_m2": 0.8, "k_mesh": [4, 2, 1], "largest_force_eV_per_angstrom": 0.051, "relaxation_settled": true, "thickest_mixed_layer_angstrom": 0.0, "contact_atoms": 90, "contact_atoms_over_3.6_angstrom_from_the_semiconductors": 52, "structure_from_the_learned_potential": {"lattice_angstrom": [[4.013, 5.676, 0.0], [-12.04, 5.676, 0.0], [3.383, -2.713, 40.669]], "species": ["Ir", "Ir", "Ir", "Ir", "Ir", "W", "W", "W", "W", "W", "W", "W", "W", "W", "W", "Ir", "Ir", "Ir", "Ir", "Ir", "Ir", "Ir", "Ir", "Ir", "Ir", "Ge", "Ge", "Ge", "Ge", "Ge", "Ge", "Ge", "Ge", "Ge", "Ge", "Ge", "Ge", "Ge", "Ge", "Ge", "Ge", "Ge", "Ge", "Ge", "Ge", "Ge", "Ge", "Ge", "Ge", "Ge", "Ge", "Ge", "Ge", "Ge", "Ge", "Ge", "Ge", "Ge", "Ge", "Ge", "Ge", "Ge", "Ge", "Ge", "Ge", "Ge", "Ge", "Ge", "Ge", "Ge", "Ge", "Ge", "Ge", "Ge", "Ge", "Ge", "Ge", "Ge", "Ge", "Ge", "Ge", "Ge", "Ge", "Ge", "Ge", "Ge", "Ge", "Ge", "Ge", "Ge", "Ge", "Ge", "Ge", "Ge", "Ge", "Ge", "Ge", "Ge", "Ge", "Ge", "Ge", "Ge", "Ge", "Ge", "Ge", "Ge", "Ge", "Ge", "Ge", "Ge", "Ge", "Ge", "Ge", "Ge", "Ge", "Ge", "Ge", "Ge", "Ge", "Ge", "Ge", "Ge", "Ge", "Ge", "Ge", "Ge", "Ge", "Ge", "Ge", "Ir", "Ir", "Ir", "Ir", "Ir", "Ir", "Ir", "Ir", "Ir", "Ir", "W", "W", "W", "W", "W", "W", "W", "W", "W", "W", "Ir", "Ir", "Ir", "Ir", "Ir", "Ir", "Ir", "Ir", "Ir", "Ir", "W", "W", "W", "W", "W", "W", "W", "W", "W", "W", "Ir", "Ir", "Ir", "Ir", "Ir", "Ir", "Ir", "Ir", "Ir", "Ir", "W", "W", "W", "W", "W", "W", "W", "W", "W", "W", "Ir", "Ir", "Ir", "Ir", "Ir"], "cartesian_positions_angstrom": [[-6.865, 6.017, -16.831], [-8.457, 8.288, -16.84], [1.983, 4.92, -16.794], [0.363, 7.178, -16.762], [-5.259, 3.759, -16.748], [-0.504, 4.94, -15.671], [1.105, 2.7, -15.683], [-9.377, 6.055, -15.661], [-2.162, 7.218, -15.625], [-7.786, 3.784, -15.635], [-7.77, 10.351, -15.286], [-6.124, 8.104, -15.259], [-4.542, 5.847, -15.175], [-1.286, 1.314, -15.169], [-2.9, 3.578, -15.097], [-7.175, 5.939, -14.104], [-8.648, 8.189, -14.034], [0.13, 7.067, -13.958], [-5.576, 3.699, -13.932], [1.851, 4.822, -13.907], [-11.06, 6.628, -13.702], [-2.128, 5.544, -13.58], [-0.455, 3.278, -13.57], [-5.585, 10.021, -13.565], [-3.902, 7.759, -13.474], [-6.348, 7.767, -12.531], [-4.224, 5.177, -12.499], [-2.106, 2.0, -12.475], [-7.967, 10.287, -12.476], [-7.535, 4.372, -12.256], [-1.699, 7.651, -12.241], [1.714, 2.742, -12.226], [-0.01, 5.207, -12.204], [-8.005, 11.274, -10.118], [-10.016, 7.081, -10.111], [-7.965, 5.609, -10.085], [-4.07, 5.764, -10.064], [-6.089, 7.172, -10.07], [-1.96, 1.392, -10.043], [-1.976, 7.091, -9.891], [0.043, 5.722, -9.835], [-4.017, 4.288, -8.074], [-1.999, 2.849, -8.054], [-9.995, 8.453, -8.052], [-8.041, 9.942, -8.042], [-6.05, 8.538, -8.028], [-8.057, 4.276, -8.032], [-6.034, 2.902, -7.982], [0.045, 4.182, -7.979], [-6.02, 7.095, -6.02], [-2.007, 7.095, -6.02], [-10.033, 7.095, -6.02], [-2.007, 1.419, -6.02], [-8.027, 5.676, -6.02], [-4.013, 5.676, -6.02], [0.0, 0.0, -6.02], [0.0, 5.676, -6.02], [-8.027, 4.257, -4.013], [-4.013, 4.257, -4.013], [-8.027, 9.932, -4.013], [0.0, 4.257, -4.013], [-6.02, 8.514, -4.013], [-6.02, 2.838, -4.013], [2.007, 2.838, -4.013], [-2.007, 2.838, -4.013], [-6.02, 7.095, -2.007], [-2.007, 7.095, -2.007], [-10.033, 7.095, -2.007], [-2.007, 1.419, -2.007], [-8.027, 5.676, -2.007], [-4.013, 5.676, -2.007], [0.0, 0.0, -2.007], [0.0, 5.676, -2.007], [-8.027, 4.257, 0.0], [-4.013, 4.257, 0.0], [-8.027, 9.932, 0.0], [0.0, 4.257, 0.0], [-6.02, 8.514, 0.0], [-6.02, 2.838, 0.0], [2.007, 2.838, 0.0], [-2.007, 2.838, 0.0], [-6.02, 7.095, 2.007], [-2.007, 7.095, 2.007], [-10.033, 7.095, 2.007], [-2.007, 1.419, 2.007], [-8.027, 5.676, 2.007], [-4.013, 5.676, 2.007], [0.0, 0.0, 2.007], [0.0, 5.676, 2.007], [-8.027, 4.257, 4.013], [-4.013, 4.257, 4.013], [-8.027, 9.932, 4.013], [0.0, 4.257, 4.013], [-6.02, 8.514, 4.013], [-6.02, 2.838, 4.013], [2.007, 2.838, 4.013], [-2.007, 2.838, 4.013], [-6.02, 7.095, 6.02], [-2.007, 7.095, 6.02], [-10.033, 7.095, 6.02], [-2.007, 1.419, 6.02], [-8.027, 5.676, 6.02], [-4.013, 5.676, 6.02], [0.0, 0.0, 6.02], [0.0, 5.676, 6.02], [-8.015, 4.193, 7.982], [1.961, 2.913, 7.977], [-3.985, 4.232, 8.029], [-1.978, 8.496, 8.03], [-0.039, 4.316, 8.051], [-1.994, 2.83, 8.04], [-8.036, 9.922, 8.057], [-6.018, 8.483, 8.073], [-10.075, 7.05, 9.835], [-8.056, 5.683, 9.888], [-0.047, 0.032, 10.045], [-3.938, 5.601, 10.066], [-5.958, 7.004, 10.06], [-2.061, 7.158, 10.082], [-0.01, 5.686, 10.108], [-2.026, 1.498, 10.116], [-10.016, 7.56, 12.202], [0.294, 4.35, 12.221], [-8.329, 5.114, 12.235], [-2.494, 8.388, 12.256], [-2.064, 2.476, 12.473], [-7.925, 10.778, 12.48], [-5.806, 7.584, 12.495], [-3.686, 5.004, 12.524], [-6.127, 5.01, 13.467], [-4.437, 2.753, 13.558], [2.47, 3.817, 13.565], [-7.899, 7.226, 13.576], [1.033, 6.144, 13.698], [0.162, 2.269, 13.897], [-4.454, 9.065, 13.923], [-10.156, 5.7, 13.957], [-1.38, 4.578, 14.03], [-2.848, 6.828, 14.102], [-7.132, 9.192, 15.093], [3.292, 5.782, 15.169], [-5.488, 6.923, 15.17], [-3.907, 4.667, 15.253], [-2.261, 2.418, 15.285], [-6.259, 3.31, 15.63], [-7.871, 5.548, 15.623], [-0.654, 6.714, 15.659], [0.903, 4.393, 15.68], [-9.529, 7.829, 15.667], [-4.771, 9.008, 16.74], [-10.392, 5.59, 16.758], [0.028, 2.173, 16.788], [-1.573, 4.48, 16.837], [-3.164, 6.751, 16.826], [1.682, 6.443, 17.317], [-3.936, 3.06, 17.334], [-5.54, 5.348, 17.303], [-7.146, 7.614, 17.253], [-8.746, 9.866, 17.275], [-0.844, 6.485, 18.458], [-6.467, 3.096, 18.426], [-8.08, 5.361, 18.414], [-9.679, 7.617, 18.435], [0.756, 4.201, 18.452], [-1.625, 2.859, 18.963], [-3.234, 5.141, 18.96], [-4.84, 7.423, 18.935], [-6.439, 9.682, 18.928], [-0.013, 0.592, 18.95], [1.479, 6.282, 20.105], [-4.141, 2.882, 20.102], [-5.75, 5.165, 20.082], [-7.356, 7.433, 20.068], [-8.956, 9.698, 20.088], [-0.898, 4.889, 20.583], [-2.508, 7.172, 20.562], [-4.114, 9.447, 20.56], [-9.732, 6.031, 20.577], [0.708, 2.62, 20.596], [-3.417, 4.915, 21.706], [-5.026, 7.196, 21.703], [-6.637, 9.463, 21.717], [-0.212, 0.374, 21.738], [-1.81, 2.632, 21.73], [-0.183, 6.958, 22.241], [-5.806, 3.571, 22.21], [-7.406, 5.854, 22.216], [-9.01, 8.113, 22.231], [1.43, 4.694, 22.253], [-1.107, 4.706, 23.362], [-2.711, 6.994, 23.33], [-4.316, 9.286, 23.35], [-9.94, 5.863, 23.39], [0.5, 2.439, 23.412]]}, "structure_relaxed_in_r2scan": {"lattice_angstrom": [[4.013, 5.676, 0.0], [-12.04, 5.676, 0.0], [3.394, -2.732, 40.628]], "species": ["Ir", "Ir", "Ir", "Ir", "Ir", "W", "W", "W", "W", "W", "W", "W", "W", "W", "W", "Ir", "Ir", "Ir", "Ir", "Ir", "Ir", "Ir", "Ir", "Ir", "Ir", "Ge", "Ge", "Ge", "Ge", "Ge", "Ge", "Ge", "Ge", "Ge", "Ge", "Ge", "Ge", "Ge", "Ge", "Ge", "Ge", "Ge", "Ge", "Ge", "Ge", "Ge", "Ge", "Ge", "Ge", "Ge", "Ge", "Ge", "Ge", "Ge", "Ge", "Ge", "Ge", "Ge", "Ge", "Ge", "Ge", "Ge", "Ge", "Ge", "Ge", "Ge", "Ge", "Ge", "Ge", "Ge", "Ge", "Ge", "Ge", "Ge", "Ge", "Ge", "Ge", "Ge", "Ge", "Ge", "Ge", "Ge", "Ge", "Ge", "Ge", "Ge", "Ge", "Ge", "Ge", "Ge", "Ge", "Ge", "Ge", "Ge", "Ge", "Ge", "Ge", "Ge", "Ge", "Ge", "Ge", "Ge", "Ge", "Ge", "Ge", "Ge", "Ge", "Ge", "Ge", "Ge", "Ge", "Ge", "Ge", "Ge", "Ge", "Ge", "Ge", "Ge", "Ge", "Ge", "Ge", "Ge", "Ge", "Ge", "Ge", "Ge", "Ge", "Ge", "Ge", "Ir", "Ir", "Ir", "Ir", "Ir", "Ir", "Ir", "Ir", "Ir", "Ir", "W", "W", "W", "W", "W", "W", "W", "W", "W", "W", "Ir", "Ir", "Ir", "Ir", "Ir", "Ir", "Ir", "Ir", "Ir", "Ir", "W", "W", "W", "W", "W", "W", "W", "W", "W", "W", "Ir", "Ir", "Ir", "Ir", "Ir", "Ir", "Ir", "Ir", "Ir", "Ir", "W", "W", "W", "W", "W", "W", "W", "W", "W", "W", "Ir", "Ir", "Ir", "Ir", "Ir"], "cartesian_positions_angstrom": [[-6.859, 6.054, -16.832], [-8.451, 8.329, -16.829], [1.99, 4.951, -16.797], [0.367, 7.208, -16.764], [-5.259, 3.79, -16.758], [-0.464, 4.965, -15.681], [1.126, 2.727, -15.684], [-9.317, 6.088, -15.635], [-2.133, 7.239, -15.626], [-7.747, 3.81, -15.644], [-7.768, 10.375, -15.268], [-6.104, 8.119, -15.221], [-4.525, 5.861, -15.123], [-1.294, 1.314, -15.116], [-2.911, 3.585, -15.065], [-7.143, 5.951, -14.081], [-8.627, 8.215, -14.008], [0.132, 7.055, -13.935], [-5.554, 3.692, -13.923], [1.842, 4.8, -13.893], [-11.036, 6.644, -13.723], [-2.137, 5.559, -13.594], [-0.481, 3.276, -13.568], [-5.582, 10.027, -13.566], [-3.883, 7.798, -13.51], [-6.312, 7.738, -12.5], [-4.161, 5.066, -12.436], [-2.148, 2.062, -12.41], [-7.959, 10.315, -12.486], [-7.541, 4.38, -12.222], [-1.719, 7.649, -12.204], [1.704, 2.742, -12.197], [-0.021, 5.184, -12.169], [-8.019, 11.273, -10.126], [-10.027, 7.086, -10.096], [-7.964, 5.607, -10.057], [-4.073, 5.745, -10.04], [-6.084, 7.166, -10.057], [-1.974, 1.398, -10.004], [-1.98, 7.066, -9.87], [0.044, 5.716, -9.81], [-4.023, 4.277, -8.051], [-2.003, 2.856, -8.034], [-9.997, 8.454, -8.035], [-8.039, 9.941, -8.038], [-6.049, 8.537, -8.024], [-8.059, 4.272, -8.013], [-6.041, 2.896, -7.973], [0.043, 4.176, -7.962], [-6.02, 7.095, -6.02], [-2.007, 7.095, -6.02], [-10.033, 7.095, -6.02], [-2.007, 1.419, -6.02], [-8.027, 5.676, -6.02], [-4.013, 5.676, -6.02], [0.0, 0.0, -6.02], [0.0, 5.676, -6.02], [-8.027, 4.257, -4.013], [-4.013, 4.257, -4.013], [-8.027, 9.932, -4.013], [0.0, 4.257, -4.013], [-6.02, 8.514, -4.013], [-6.02, 2.838, -4.013], [2.007, 2.838, -4.013], [-2.007, 2.838, -4.013], [-6.02, 7.095, -2.007], [-2.007, 7.095, -2.007], [-10.033, 7.095, -2.007], [-2.007, 1.419, -2.007], [-8.027, 5.676, -2.007], [-4.013, 5.676, -2.007], [0.0, 0.0, -2.007], [0.0, 5.676, -2.007], [-8.027, 4.257, 0.0], [-4.013, 4.257, 0.0], [-8.027, 9.932, 0.0], [0.0, 4.257, 0.0], [-6.02, 8.514, 0.0], [-6.02, 2.838, 0.0], [2.007, 2.838, 0.0], [-2.007, 2.838, 0.0], [-6.02, 7.095, 2.007], [-2.007, 7.095, 2.007], [-10.033, 7.095, 2.007], [-2.007, 1.419, 2.007], [-8.027, 5.676, 2.007], [-4.013, 5.676, 2.007], [0.0, 0.0, 2.007], [0.0, 5.676, 2.007], [-8.027, 4.257, 4.013], [-4.013, 4.257, 4.013], [-8.027, 9.932, 4.013], [0.0, 4.257, 4.013], [-6.02, 8.514, 4.013], [-6.02, 2.838, 4.013], [2.007, 2.838, 4.013], [-2.007, 2.838, 4.013], [-6.02, 7.095, 6.02], [-2.007, 7.095, 6.02], [-10.033, 7.095, 6.02], [-2.007, 1.419, 6.02], [-8.027, 5.676, 6.02], [-4.013, 5.676, 6.02], [0.0, 0.0, 6.02], [0.0, 5.676, 6.02], [-8.007, 4.201, 7.976], [1.962, 2.921, 7.962], [-3.985, 4.236, 8.026], [-1.975, 8.501, 8.013], [-0.037, 4.319, 8.037], [-1.996, 2.831, 8.039], [-8.031, 9.916, 8.035], [-6.011, 8.495, 8.051], [-10.077, 7.06, 9.813], [-8.054, 5.708, 9.873], [-0.032, 0.025, 10.007], [-3.949, 5.609, 10.059], [-5.96, 7.03, 10.043], [-2.069, 7.169, 10.06], [-0.007, 5.69, 10.097], [-2.014, 1.501, 10.128], [-10.014, 7.596, 12.172], [0.3, 4.363, 12.201], [-8.316, 5.132, 12.209], [-2.494, 8.399, 12.226], [-2.075, 2.463, 12.489], [-7.886, 10.718, 12.415], [-5.872, 7.712, 12.439], [-3.722, 5.042, 12.504], [-6.152, 4.984, 13.514], [-4.452, 2.755, 13.57], [2.485, 3.83, 13.572], [-7.898, 7.223, 13.598], [0.999, 6.137, 13.727], [0.163, 2.306, 13.897], [-4.482, 9.089, 13.928], [-10.168, 5.726, 13.939], [-1.41, 4.566, 14.011], [-2.892, 6.831, 14.085], [-7.126, 9.198, 15.069], [3.296, 5.793, 15.12], [-5.511, 6.922, 15.128], [-3.932, 4.664, 15.226], [-2.269, 2.408, 15.272], [-6.302, 3.297, 15.649], [-7.903, 5.543, 15.63], [-0.719, 6.694, 15.64], [0.878, 4.38, 15.689], [-9.571, 7.817, 15.686], [-4.777, 8.994, 16.763], [-10.404, 5.575, 16.769], [0.014, 2.157, 16.802], [-1.585, 4.454, 16.834], [-3.177, 6.729, 16.837], [1.673, 6.456, 17.294], [-3.949, 3.068, 17.296], [-5.548, 5.355, 17.268], [-7.146, 7.63, 17.221], [-8.752, 9.884, 17.239], [-0.851, 6.494, 18.423], [-6.478, 3.103, 18.405], [-8.097, 5.375, 18.394], [-9.677, 7.632, 18.407], [0.745, 4.218, 18.424], [-1.626, 2.849, 18.975], [-3.231, 5.125, 18.964], [-4.85, 7.408, 18.94], [-6.44, 9.664, 18.938], [-0.011, 0.578, 18.959], [1.482, 6.273, 20.096], [-4.14, 2.874, 20.083], [-5.751, 5.152, 20.068], [-7.355, 7.424, 20.056], [-8.954, 9.686, 20.068], [-0.892, 4.9, 20.565], [-2.503, 7.179, 20.55], [-4.111, 9.455, 20.537], [-9.728, 6.042, 20.566], [0.712, 2.628, 20.577], [-3.412, 4.927, 21.669], [-5.016, 7.203, 21.658], [-6.631, 9.474, 21.674], [-0.203, 0.388, 21.695], [-1.792, 2.644, 21.693], [-0.165, 6.949, 22.228], [-5.792, 3.558, 22.21], [-7.388, 5.834, 22.209], [-9.005, 8.095, 22.226], [1.454, 4.677, 22.239], [-1.095, 4.697, 23.365], [-2.694, 6.983, 23.336], [-4.302, 9.271, 23.34], [-9.931, 5.843, 23.394], [0.504, 2.422, 23.412]]}}, {"contact_face": "(001)", "contact_strains_percent": [4.3, -1.6], "area_angstrom2": 113.9, "formula": "Ge128Ir52W36", "electron_barrier_eV": 0.61, "hole_barrier_eV": 0.04, "interface_energy_J_per_m2": 1.04, "rough_electron_barriers_at_the_semiconductors_upper_and_lower_faces_from_the_field_in_its_middle_eV": [0.68, 0.54], "depth_of_the_deepest_atom_whose_bonding_differs_from_the_bulks_angstrom": 4.2, "k_mesh": [4, 2, 1], "largest_force_eV_per_angstrom": 0.07, "relaxation_settled": true, "thickest_mixed_layer_angstrom": 2.3, "contact_atoms": 88, "contact_atoms_over_3.6_angstrom_from_the_semiconductors": 39, "structure_from_the_learned_potential": {"lattice_angstrom": [[-8.027, 5.676, 0.0], [-4.013, -11.351, 0.0], [2.013, -4.153, 36.431]], "species": ["W", "W", "W", "W", "W", "W", "W", "W", "W", "Ir", "Ir", "Ir", "Ir", "Ir", "Ir", "Ir", "Ir", "Ir", "Ge", "Ge", "Ir", "Ge", "Ir", "Ir", "Ir", "Ir", "Ir", "Ge", "Ge", "Ge", "Ge", "Ge", "Ir", "Ge", "Ge", "Ir", "Ge", "Ge", "Ge", "Ge", "Ge", "Ge", "Ge", "Ge", "Ge", "Ge", "Ge", "Ge", "Ge", "Ge", "Ge", "Ge", "Ge", "Ge", "Ge", "Ge", "Ge", "Ge", "Ge", "Ge", "Ge", "Ge", "Ge", "Ge", "Ge", "Ge", "Ge", "Ge", "Ge", "Ge", "Ge", "Ge", "Ge", "Ge", "Ge", "Ge", "Ge", "Ge", "Ge", "Ge", "Ge", "Ge", "Ge", "Ge", "Ge", "Ge", "Ge", "Ge", "Ge", "Ge", "Ge", "Ge", "Ge", "Ge", "Ge", "Ge", "Ge", "Ge", "Ge", "Ge", "Ge", "Ge", "Ge", "Ge", "Ge", "Ge", "Ge", "Ge", "Ge", "Ge", "Ge", "Ge", "Ge", "Ge", "Ge", "Ge", "Ge", "Ge", "Ge", "Ge", "Ge", "Ge", "Ge", "Ge", "Ge", "Ge", "Ge", "Ge", "Ge", "Ge", "Ge", "Ge", "Ge", "Ge", "Ge", "Ge", "Ge", "Ge", "Ge", "Ge", "Ge", "Ge", "Ge", "Ge", "Ge", "Ge", "Ge", "Ge", "Ge", "Ge", "Ge", "Ge", "Ge", "Ir", "Ir", "Ir", "Ir", "Ir", "Ir", "Ir", "Ir", "Ge", "Ir", "Ir", "Ir", "Ir", "Ir", "Ir", "Ir", "Ir", "Ir", "W", "W", "W", "W", "W", "W", "W", "W", "W", "W", "W", "W", "W", "W", "W", "W", "W", "W", "Ir", "Ir", "Ir", "Ir", "Ir", "Ir", "Ir", "Ir", "Ir", "Ir", "Ir", "Ir", "Ir", "Ir", "Ir", "Ir", "Ir", "Ir", "W", "W", "W", "W", "W", "W", "W", "W", "W"], "cartesian_positions_angstrom": [[-1.605, -0.597, -15.034], [-8.438, -6.712, -14.987], [-3.042, 2.031, -14.984], [-7.07, 0.193, -14.946], [-5.679, -2.367, -14.896], [-3.083, -7.404, -14.884], [-8.378, 2.667, -14.882], [-9.771, -4.248, -14.881], [-4.383, -4.881, -14.843], [-9.751, 0.494, -14.231], [-8.395, -2.018, -14.253], [-11.012, -6.445, -14.224], [-4.326, -0.146, -14.214], [-3.04, -2.673, -14.189], [-5.664, 2.365, -14.166], [-7.091, -4.552, -14.202], [-4.41, -9.65, -14.153], [-5.779, -7.159, -14.147], [-2.185, 0.447, -12.778], [-7.862, -7.876, -12.655], [-7.681, 1.375, -12.575], [-6.045, -0.568, -12.494], [-10.279, -2.986, -12.47], [-1.006, -1.628, -12.491], [-3.795, -6.171, -12.422], [-5.079, -3.576, -12.422], [-8.963, -5.609, -12.331], [-6.258, -5.748, -12.102], [-9.405, -0.635, -12.075], [-7.808, -3.198, -12.127], [-4.63, -8.438, -11.926], [-6.703, 3.925, -11.876], [-4.134, 1.275, -11.637], [-2.979, -2.637, -11.525], [-10.435, -4.414, -10.456], [-6.563, -1.858, -10.473], [-4.259, -0.814, -10.334], [-6.067, 2.01, -10.369], [-0.471, -0.218, -10.266], [-6.148, -9.624, -10.236], [-7.95, 0.254, -10.135], [-7.936, -5.544, -9.98], [-3.848, -5.711, -9.954], [-5.808, -4.194, -9.878], [-2.028, -4.129, -9.776], [-10.032, -3.038, -8.211], [-8.058, -1.472, -8.153], [-8.058, 4.357, -8.071], [-6.078, 2.906, -8.055], [-8.045, -7.084, -8.052], [-6.045, -8.501, -8.034], [-3.949, -1.358, -7.976], [-3.962, -7.193, -8.005], [-5.95, -2.704, -7.902], [-1.966, -2.733, -7.845], [-6.02, -4.257, -6.02], [-6.02, 1.419, -6.02], [-2.007, -4.257, -6.02], [-2.007, 1.419, -6.02], [-10.033, -4.257, -6.02], [-4.013, 0.0, -6.02], [-8.027, -5.676, -6.02], [0.0, 0.0, -6.02], [-4.013, -5.676, -6.02], [-8.027, 0.0, -6.02], [-4.013, -1.419, -4.013], [-8.027, -7.095, -4.013], [-8.027, 4.257, -4.013], [-4.013, -7.095, -4.013], [-8.027, -1.419, -4.013], [-6.02, -8.514, -4.013], [-6.02, -2.838, -4.013], [-10.033, -2.838, -4.013], [-2.007, -2.838, -4.013], [-6.02, 2.838, -4.013], [-2.007, 1.419, -2.007], [-6.02, -4.257, -2.007], [-10.033, -4.257, -2.007], [-2.007, -4.257, -2.007], [-6.02, 1.419, -2.007], [-4.013, -5.676, -2.007], [-4.013, 0.0, -2.007], [-8.027, 0.0, -2.007], [0.0, 0.0, -2.007], [-8.027, -5.676, -2.007], [-4.013, -7.095, 0.0], [-4.013, -1.419, 0.0], [-8.027, -1.419, 0.0], [-8.027, 4.257, 0.0], [-8.027, -7.095, 0.0], [-2.007, -2.838, 0.0], [-6.02, -8.514, 0.0], [-6.02, 2.838, 0.0], [-10.033, -2.838, 0.0], [-6.02, -2.838, 0.0], [-2.007, -4.257, 2.007], [-2.007, 1.419, 2.007], [-6.02, 1.419, 2.007], [-10.033, -4.257, 2.007], [-6.02, -4.257, 2.007], [0.0, 0.0, 2.007], [-4.013, -5.676, 2.007], [-8.027, -5.676, 2.007], [-8.027, 0.0, 2.007], [-4.013, 0.0, 2.007], [-8.027, 4.257, 4.013], [-4.013, -7.095, 4.013], [-8.027, -7.095, 4.013], [-8.027, -1.419, 4.013], [-4.013, -1.419, 4.013], [-10.033, -2.838, 4.013], [-2.007, -2.838, 4.013], [-6.02, -2.838, 4.013], [-6.02, 2.838, 4.013], [-6.02, -8.514, 4.013], [-10.033, -4.257, 6.02], [-2.007, -4.257, 6.02], [-6.02, -4.257, 6.02], [-6.02, 1.419, 6.02], [-2.007, 1.419, 6.02], [-8.027, 0.0, 6.02], [0.0, 0.0, 6.02], [-4.013, 0.0, 6.02], [-8.027, -5.676, 6.02], [-4.013, -5.676, 6.02], [-7.984, 4.08, 7.836], [-4.082, -7.256, 7.842], [-9.953, -2.688, 7.88], [-8.087, -7.199, 8.012], [-5.96, -2.709, 8.012], [-2.079, -2.813, 8.069], [-7.968, -1.281, 8.123], [-6.088, -8.629, 8.119], [-3.984, -1.228, 8.236], [-6.012, 2.624, 8.214], [-11.974, -5.515, 9.455], [-4.032, -5.788, 9.693], [-10.019, -4.15, 9.76], [-8.05, -5.585, 9.86], [-5.97, -4.29, 9.886], [-2.141, -4.326, 10.044], [-5.786, -9.828, 10.325], [-8.25, -0.078, 10.328], [-6.38, 1.57, 10.642], [-3.566, -0.231, 10.668], [-7.635, 4.315, 11.242], [-3.884, -6.641, 12.01], [-9.992, -3.16, 12.047], [-5.071, -3.937, 12.197], [-1.548, -2.335, 12.199], [-8.76, -5.988, 12.218], [-7.54, -8.56, 12.305], [-6.504, -1.352, 12.316], [-4.992, 0.655, 12.49], [-6.003, 3.18, 12.538], [-5.106, -8.737, 12.574], [-2.575, -4.457, 12.6], [-8.991, -1.036, 12.584], [-3.836, -1.794, 12.632], [-7.586, -3.626, 12.727], [-6.337, -6.187, 12.774], [-3.975, -10.916, 12.844], [-9.785, -4.655, 14.186], [-8.326, 2.317, 14.24], [-3.032, -7.772, 14.288], [-1.696, -0.813, 14.346], [-3.018, 1.633, 14.412], [-7.041, -0.167, 14.4], [-4.369, -5.26, 14.46], [-8.368, -7.164, 14.462], [-5.675, -2.719, 14.467], [-9.694, 0.13, 15.014], [-5.71, 1.962, 15.039], [-2.99, -3.048, 15.029], [-8.41, -2.415, 15.023], [-4.337, -0.52, 15.051], [-7.022, 4.452, 15.034], [-5.713, -7.463, 15.081], [-7.068, -4.926, 15.089], [-4.433, -9.896, 15.151], [-6.394, -1.461, 16.716], [-9.06, -5.868, 16.724], [-5.031, -4.004, 16.748], [-7.701, -8.419, 16.739], [-3.682, -6.54, 16.716], [-7.722, 1.064, 16.716], [-2.37, 0.398, 16.761], [-10.364, -3.361, 16.69], [-1.015, -2.103, 16.666], [-5.03, 0.726, 17.443], [-7.721, -3.665, 17.442], [-3.693, -1.801, 17.434], [-6.379, -6.199, 17.46], [-2.355, -4.313, 17.427], [-6.372, 3.268, 17.409], [-5.03, -8.72, 17.466], [-9.055, -1.156, 17.424], [-11.716, -5.574, 17.432], [-7.038, -0.221, 19.115], [-9.728, -4.612, 19.154], [-5.706, -2.741, 19.149], [-8.382, -7.134, 19.15], [-4.368, -5.269, 19.141], [-8.373, 2.315, 19.127], [-3.023, 1.685, 19.144], [-3.037, -7.779, 19.171], [-1.679, -0.853, 19.138], [-4.377, -0.544, 19.871], [-7.086, -4.914, 19.855], [-3.035, -3.062, 19.854], [-5.709, -7.457, 19.874], [-9.746, 0.107, 19.862], [-5.668, 2.01, 19.838], [-4.35, -9.994, 19.881], [-8.411, -2.389, 19.885], [-7.028, 4.514, 19.869]]}, "structure_relaxed_in_r2scan": {"lattice_angstrom": [[-8.027, 5.676, 0.0], [-4.013, -11.351, 0.0], [1.998, -4.164, 36.356]], "species": ["W", "W", "W", "W", "W", "W", "W", "W", "W", "Ir", "Ir", "Ir", "Ir", "Ir", "Ir", "Ir", "Ir", "Ir", "Ge", "Ge", "Ir", "Ge", "Ir", "Ir", "Ir", "Ir", "Ir", "Ge", "Ge", "Ge", "Ge", "Ge", "Ir", "Ge", "Ge", "Ir", "Ge", "Ge", "Ge", "Ge", "Ge", "Ge", "Ge", "Ge", "Ge", "Ge", "Ge", "Ge", "Ge", "Ge", "Ge", "Ge", "Ge", "Ge", "Ge", "Ge", "Ge", "Ge", "Ge", "Ge", "Ge", "Ge", "Ge", "Ge", "Ge", "Ge", "Ge", "Ge", "Ge", "Ge", "Ge", "Ge", "Ge", "Ge", "Ge", "Ge", "Ge", "Ge", "Ge", "Ge", "Ge", "Ge", "Ge", "Ge", "Ge", "Ge", "Ge", "Ge", "Ge", "Ge", "Ge", "Ge", "Ge", "Ge", "Ge", "Ge", "Ge", "Ge", "Ge", "Ge", "Ge", "Ge", "Ge", "Ge", "Ge", "Ge", "Ge", "Ge", "Ge", "Ge", "Ge", "Ge", "Ge", "Ge", "Ge", "Ge", "Ge", "Ge", "Ge", "Ge", "Ge", "Ge", "Ge", "Ge", "Ge", "Ge", "Ge", "Ge", "Ge", "Ge", "Ge", "Ge", "Ge", "Ge", "Ge", "Ge", "Ge", "Ge", "Ge", "Ge", "Ge", "Ge", "Ge", "Ge", "Ge", "Ge", "Ge", "Ge", "Ge", "Ge", "Ge", "Ge", "Ge", "Ir", "Ir", "Ir", "Ir", "Ir", "Ir", "Ir", "Ir", "Ge", "Ir", "Ir", "Ir", "Ir", "Ir", "Ir", "Ir", "Ir", "Ir", "W", "W", "W", "W", "W", "W", "W", "W", "W", "W", "W", "W", "W", "W", "W", "W", "W", "W", "Ir", "Ir", "Ir", "Ir", "Ir", "Ir", "Ir", "Ir", "Ir", "Ir", "Ir", "Ir", "Ir", "Ir", "Ir", "Ir", "Ir", "Ir", "W", "W", "W", "W", "W", "W", "W", "W", "W"], "cartesian_positions_angstrom": [[-1.575, -0.602, -14.99], [-8.424, -6.701, -14.921], [-3.032, 2.042, -14.937], [-7.036, 0.19, -14.92], [-5.665, -2.37, -14.873], [-3.082, -7.392, -14.849], [-8.345, 2.659, -14.833], [-9.738, -4.23, -14.819], [-4.357, -4.858, -14.794], [-9.699, 0.499, -14.192], [-8.359, -2.013, -14.195], [-11.011, -6.447, -14.197], [-4.304, -0.146, -14.202], [-3.02, -2.667, -14.15], [-5.655, 2.361, -14.127], [-7.066, -4.551, -14.132], [-4.386, -9.647, -14.129], [-5.761, -7.145, -14.093], [-2.173, 0.464, -12.748], [-7.85, -7.844, -12.597], [-7.583, 1.296, -12.502], [-6.055, -0.733, -12.529], [-10.298, -2.967, -12.459], [-0.986, -1.613, -12.43], [-3.763, -6.14, -12.395], [-5.071, -3.513, -12.347], [-9.024, -5.6, -12.281], [-6.184, -5.736, -12.044], [-9.365, -0.662, -12.047], [-7.862, -3.253, -12.037], [-4.648, -8.411, -11.909], [-6.675, 3.884, -11.866], [-4.194, 1.263, -11.696], [-2.941, -2.623, -11.464], [-10.507, -4.408, -10.475], [-6.606, -1.87, -10.418], [-4.316, -0.823, -10.35], [-6.054, 1.998, -10.321], [-0.518, -0.211, -10.273], [-6.183, -9.619, -10.253], [-7.924, 0.298, -10.066], [-7.885, -5.526, -10.013], [-3.81, -5.716, -9.944], [-5.745, -4.187, -9.852], [-2.009, -4.135, -9.738], [-10.052, -3.081, -8.214], [-8.084, -1.513, -8.13], [-8.067, 4.374, -8.073], [-6.077, 2.937, -8.034], [-8.038, -7.056, -8.059], [-6.071, -8.502, -8.041], [-3.961, -1.354, -7.976], [-3.974, -7.209, -8.022], [-5.957, -2.7, -7.876], [-1.968, -2.716, -7.829], [-6.02, -4.257, -6.02], [-6.02, 1.419, -6.02], [-2.007, -4.257, -6.02], [-2.007, 1.419, -6.02], [-10.033, -4.257, -6.02], [-4.013, 0.0, -6.02], [-8.027, -5.676, -6.02], [0.0, 0.0, -6.02], [-4.013, -5.676, -6.02], [-8.027, 0.0, -6.02], [-4.013, -1.419, -4.013], [-8.027, -7.095, -4.013], [-8.027, 4.257, -4.013], [-4.013, -7.095, -4.013], [-8.027, -1.419, -4.013], [-6.02, -8.514, -4.013], [-6.02, -2.838, -4.013], [-10.033, -2.838, -4.013], [-2.007, -2.838, -4.013], [-6.02, 2.838, -4.013], [-2.007, 1.419, -2.007], [-6.02, -4.257, -2.007], [-10.033, -4.257, -2.007], [-2.007, -4.257, -2.007], [-6.02, 1.419, -2.007], [-4.013, -5.676, -2.007], [-4.013, 0.0, -2.007], [-8.027, 0.0, -2.007], [0.0, 0.0, -2.007], [-8.027, -5.676, -2.007], [-4.013, -7.095, 0.0], [-4.013, -1.419, 0.0], [-8.027, -1.419, 0.0], [-8.027, 4.257, 0.0], [-8.027, -7.095, 0.0], [-2.007, -2.838, 0.0], [-6.02, -8.514, 0.0], [-6.02, 2.838, 0.0], [-10.033, -2.838, 0.0], [-6.02, -2.838, 0.0], [-2.007, -4.257, 2.007], [-2.007, 1.419, 2.007], [-6.02, 1.419, 2.007], [-10.033, -4.257, 2.007], [-6.02, -4.257, 2.007], [0.0, 0.0, 2.007], [-4.013, -5.676, 2.007], [-8.027, -5.676, 2.007], [-8.027, 0.0, 2.007], [-4.013, 0.0, 2.007], [-8.027, 4.257, 4.013], [-4.013, -7.095, 4.013], [-8.027, -7.095, 4.013], [-8.027, -1.419, 4.013], [-4.013, -1.419, 4.013], [-10.033, -2.838, 4.013], [-2.007, -2.838, 4.013], [-6.02, -2.838, 4.013], [-6.02, 2.838, 4.013], [-6.02, -8.514, 4.013], [-10.033, -4.257, 6.02], [-2.007, -4.257, 6.02], [-6.02, -4.257, 6.02], [-6.02, 1.419, 6.02], [-2.007, 1.419, 6.02], [-8.027, 0.0, 6.02], [0.0, 0.0, 6.02], [-4.013, 0.0, 6.02], [-8.027, -5.676, 6.02], [-4.013, -5.676, 6.02], [-7.991, 4.071, 7.824], [-4.093, -7.215, 7.881], [-9.979, -2.684, 7.883], [-8.084, -7.22, 7.99], [-5.986, -2.72, 8.03], [-2.086, -2.788, 8.051], [-7.985, -1.29, 8.108], [-6.078, -8.631, 8.126], [-4.007, -1.232, 8.224], [-6.013, 2.626, 8.199], [-11.962, -5.535, 9.449], [-4.073, -5.69, 9.734], [-10.017, -4.175, 9.743], [-8.08, -5.643, 9.855], [-6.092, -4.246, 9.966], [-2.137, -4.26, 10.036], [-5.772, -9.868, 10.306], [-8.283, -0.071, 10.289], [-6.389, 1.564, 10.599], [-3.584, -0.225, 10.626], [-7.638, 4.284, 11.234], [-3.904, -6.702, 11.976], [-9.983, -3.164, 12.007], [-5.032, -3.955, 12.245], [-1.559, -2.319, 12.21], [-8.778, -6.001, 12.21], [-7.51, -8.553, 12.263], [-6.478, -1.368, 12.277], [-4.989, 0.678, 12.483], [-6.007, 3.15, 12.522], [-5.072, -8.792, 12.556], [-2.543, -4.472, 12.575], [-8.962, -1.022, 12.553], [-3.859, -1.774, 12.584], [-7.563, -3.682, 12.658], [-6.347, -6.236, 12.738], [-3.941, -10.94, 12.824], [-9.757, -4.637, 14.179], [-8.338, 2.302, 14.244], [-3.014, -7.781, 14.284], [-1.689, -0.811, 14.332], [-3.008, 1.628, 14.397], [-7.034, -0.17, 14.372], [-4.358, -5.284, 14.412], [-8.365, -7.165, 14.439], [-5.673, -2.725, 14.422], [-9.688, 0.1, 14.994], [-5.712, 1.977, 15.04], [-2.993, -3.049, 15.0], [-8.37, -2.437, 15.007], [-4.339, -0.528, 15.02], [-6.994, 4.448, 15.018], [-5.695, -7.464, 15.058], [-7.038, -4.934, 15.049], [-4.42, -9.91, 15.123], [-6.381, -1.467, 16.674], [-9.044, -5.879, 16.697], [-5.022, -4.008, 16.705], [-7.687, -8.425, 16.708], [-3.671, -6.552, 16.691], [-7.705, 1.053, 16.696], [-2.373, 0.402, 16.739], [-10.354, -3.371, 16.662], [-1.008, -2.11, 16.63], [-5.028, 0.726, 17.414], [-7.711, -3.674, 17.412], [-3.68, -1.804, 17.393], [-6.369, -6.209, 17.425], [-2.345, -4.312, 17.388], [-6.368, 3.26, 17.4], [-5.023, -8.729, 17.433], [-9.044, -1.164, 17.396], [-11.708, -5.583, 17.41], [-7.027, -0.229, 19.097], [-9.717, -4.615, 19.124], [-5.696, -2.737, 19.113], [-8.362, -7.128, 19.126], [-4.355, -5.273, 19.101], [-8.37, 2.304, 19.104], [-3.013, 1.684, 19.12], [-3.031, -7.792, 19.132], [-1.676, -0.853, 19.118], [-4.362, -0.54, 19.846], [-7.062, -4.914, 19.833], [-3.02, -3.066, 19.825], [-5.69, -7.461, 19.846], [-9.723, 0.086, 19.821], [-5.66, 2.008, 19.816], [-4.346, -10.0, 19.86], [-8.4, -2.399, 19.859], [-7.013, 4.505, 19.85]]}}], "notes_on_the_results": {"notes": ["at hole barriers under 0.02 eV the Fermi level is inside r²SCAN's own valence band, whose holes may hold the barrier up", "in 1 of its 2 cells the two crystals have mixed, so the interface isn't abrupt: the barrier there is that of the mixed layer found, and not of the contact's own crystal and face, and the interface energy includes the heat of that reaction, as far as this thin cell and short search let it go", "the search could add or remove atoms at the chemical potentials given, as if from a reservoir, and the interface energy includes what that gained; had the two crystals been their only source, with pure elements left over, the same cells would give 1.22 J/m², or less if those elements reacted in turn"]}, "run_times": ["structure search with the learned potential PET-MAD, 8 runs (144 to 230 atoms): 612 to 1,578 s each on 16 vCPUs (AMD EPYC, Intel Xeon).", "r²SCAN relaxation in our DFT code, 2 runs (194 to 216 atoms): 327 to 402 s each on 60 vCPUs (AMD EPYC, Intel Xeon).", "r²SCAN single point in our DFT code (194 atoms): 584 s on 60 vCPUs (AMD EPYC).", "r²SCAN single point in our DFT code (216 atoms): 191 s on 60 vCPUs (AMD EPYC)."]}